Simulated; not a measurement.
{"film": "RhAl", "face": "RhAl(110)", "precursor": "Rh(CH2CHCH2)3", "co_reactants": ["AlI3", "H2"], "about": "A calculated cycle of thermal atomic layer deposition (ALD), in growth on one face of the film itself, so it says nothing of nucleation on another material. Its values are calculated, and use a measurement only where they say so. The precursor and the process may never have been tried, and volatility wasn't calculated. * marks an adsorbed species, (g) a gas and (s) a solid. Formulas show which atoms are joined, and no multiple bonds.", "caveat": "In rev-vdW-DF2's tests of this slab with Cl, CO and an adatom, a finer k-mesh than the energies' moved an energy of adsorption by up to 0.04 eV (2.3%), a wider cell (where the site was the same) by 0.009 eV (0.5%), and more held layers by 0.06 eV (3.7%), where the percentages are of those energies' mean size.", "series": ["Thermal ALD on RhAl(110) with AlI3 and then H2, in which the metal's precursor changes", "Thermal ALD on RhAl(110) from Rh(CH2CHCH2)3, in which the co-reactant changes", "Thermal ALD from Rh(CH2CHCH2)3 and AlI3 and then H2, in which the film or its face changes"], "conditions": "Rh(CH2CHCH2)3 at 10 Pa for 2 s, then AlI3 at 100 Pa for 10 s, then H2 at 100 Pa for 10 s, each followed by 5 s in vacuum. Single AlI3 units are in equilibrium with larger molecules, which are taken to land as such units with no barrier.", "method": {"slab": "The slab was cut from the crystal at rev-vdW-DF2's lattice (a = 2.990 Å), and is 6.4 Å thick, with its lowest 50% of atoms held and Al and Rh outermost. In rev-vdW-DF2 it had the lowest surface energy of 8 endings of 5 low-index faces that aren't polar, each in its smallest cell, at chemical potentials midway between those of the film's equilibria with its two neighbouring solids.", "dft": "Plane-wave PAW DFT in our DFT code. Each adsorbed fragment and each step was calculated alone on a slab about 11 to 14 Å wide. Learned potentials proposed poses and paths, and rev-vdW-DF2 gave the structures and the adsorbates' harmonic vibrations. r²SCAN+rVV10, optB88-vdW and RPBE are single points on those. optB88-vdW is close kin to rev-vdW-DF2, so their agreement shows little. RPBE has no dispersion, and can leave a molecule unbound on those structures, which acts as a false barrier to its landing, so its kinetics means little for bulky precursors.", "network": "The steps were listed by rule: the loss of each ligand, the scissions of small fragments, chosen transfers of H and of ligands, and the ways to volatile products. A step outside that list may be faster. A metal complex or silane that any of our cycles doses is taken only in the pose in which it lands, even where a step makes it on the face. Some have a form that is lower by 0.2 to about 2 eV, so such a step can be far too slow. A larger ligand breaks down only by the one or two routes that a rough search with the learned potential PET-MAD found easiest, and takes H in one order. That choice matters: for one Ru precursor, adding other cycles' carbon fragments cut the growth 7 to 600 times, and the precursor's own deposition thousands of times. The co-reactant by itself runs on all this cycle's steps, which depend on the precursor's ligands, so its own deposit, and whether growth counts as self-limited, can differ greatly between cycles on one face.", "rates": "Harmonic transition-state theory, on the adsorbates' own modes less a saddle's lowest, with those under 50 cm⁻¹ raised to that, and ideal gases with their full entropy. There's no tunnelling, and equivalent paths count once. Diffusion and a molecule's landing in its adsorbed state are assumed to have no barrier. An atom joins or leaves a solid, with no barrier, as a bare adatom. On a flat face a lone one usually lies well above the solid, so the last ligand may leave more easily at a real step or island. A metal atom can also do so with one of the face's O, as at a kink, and in a further run with one halogen. Either can give etching, which may or may not be real. Where DFT's layers of a compound film's own elements, or of Al or Zn, gather into islands, atoms also pass straight between those and the solids, which can speed etching as well as growth, though a step's values are a lone adatom's. Other atoms first have to leave theirs.", "simulation": "Our own mean-field rate equations, with 15 sites a nm² and nothing fitted to measurements, ran from the clean face for up to 100 cycles. Residues can go on building up for thousands, so even a growth that isn't marked as still changing may later fall, or stop. By-products never return, one with a metal, Si or B but no C or H leaves no faster than its vapour pressure in that functional allows (where it isn't also a reactant, and the calculated solids and 100 Pa of O2 can make it up; RPBE's is often many powers of ten above the others', and can give false etching), and the face keeps its structure. In a cycle, residues stay on top and block the face, and a solid that their chemical potentials favour is only noted. The precursor was also run by itself, on the steps that all its cycles on this face share, and once more with its metal's carbides, nitrides, oxides and phosphides free to grow and one atomic layer of the film within reach. Any carbon of its own can also become graphite, with no barrier, in a third such run, and in no other. In those three its own O, and its N except on a nitride, are crowded as its other fragments are. No other solid has a surface of its own, so the model can miss the growth of an oxide that ends a real window. The cycles ended sooner only where they repeated exactly, or were very slow to integrate. Any others are marked as still changing if their deposit varied by over 5% plus 0.005 atoms a nm² in the last 30, unless they swing. A swing's mean can depend on the time steps. The metal and each calculated compound of the film's two elements can grow, with no barrier to nucleation or to mixing, though a bare metal atom reaches a compound only through its pure solid, and one atomic layer of the earlier film can react in each cycle, or in the whole of a reactant's run by itself. Many windows rest on that depth. Bare foreign adatoms that are under 1e-20 a site name no solid, unless the face also holds islands of them, or bare carbon chains.", "crowding": "A fragment's binding weakens as in DFT's layers of it, or of one with the same two or more atoms other than H, and steeply beyond the densest, which a small cell can make too sharp for a large ligand. Any other, and NH3, is raised by the layer's spreading pressure times its van der Waals footprint, and if it's volatile by at most its binding. Any attraction in DFT's layers is left out, unless single atoms gather into islands. A gas with a calculated vapour pressure counts as volatile above 1e-4 Pa, a sharp switch that can itself start or stop the growth. Only this cycle's own layers lend their curves, so another cycle on this face may crowd the same fragment differently. A molecule that may lie on top of the layer takes almost no room, so one that evaporates slowly can pile up past a layer. A metal complex's saddle is raised as its reactants are, and any other by the mean of its two sides. There are no hydrogen bonds between unlike species, so NH3 and H2O are hindered too much. In 5678 of our rev-vdW-DF2 calculations of a fragment or a saddle in a layer of another, made after this rule was chosen, the mean rise was 0.52 eV, and 0.80 eV by this rule, whose mean error was 0.50 eV (77% of the rises' mean size). 40% of those layers were of O, CO, Cl or F, and 75% on pure metals. A full layer can jam, since a step's products need their whole size in it, which can give a false lack of growth. Growth can be very sensitive to those sizes: making one residue 7% smaller cut one cycle's a hundredfold, and giving fragments that differ only in H their own sizes, in place of one, moved some onsets by over 200 K, in several functionals alike. The model also assumes that H crowds only H, that bare metal atoms crowd only each other, that a co-reactant's own O, N, halogen, Si, B, Al or Zn species crowd only each other (but for O beside a halide or oxide precursor), and that all the rest crowd each other. In DFT's layers those groups do crowd each other. The assumption stands in for a real layer's defects and for reactions on top of it, so the groups' amounts can add up to more than a real face holds. One further run has a single group. Where a layer was calculated in two cells, and its lone fragment binds more strongly in the wider one than in the narrower, that gain is left out, as is any smaller repulsion."}, "checks_against_measurements": ["This model missed our pass mark against published processes (70% of each outcome right, and temperatures within 50 K, better than guessing their median and 75% in order). So did an earlier version, whose cases guided its changes. It ran at its own doses, on flat faces, and is fitted to no case, but wasn't built blind to any. Growth counted, self-limited or not, at any temperature that the paper tried, unless one foreign solid stayed favoured. The figures are rev-vdW-DF2's. Its new cases are too few for a pass. Of 6 processes that grew the metal, it grew it in 3, but all of those are just old cases with one more dose. In 6 that grew an oxide or a nitride, it grew no metal, but nothing else either. For 7 precursors, its temperatures of decomposition were a mean 219 K from the published ones (42% of the absolute temperature; +162 K with its sign), or 120 K (23%; +40 K) if their carbon can become graphite, against 85 K for guessing their median. Many of the published ones are only upper bounds, and one is disputed. On the old cases, which are no test of the changes, it grew the metal in 19 of the 24 that did (RPBE in 4, and rev-vdW-DF2 in 2 if every adsorbate crowds every other), and wrongly in 3 of the 11 that didn't. It was off by 78 K (16%; +58 K) in 18 lowest reported temperatures of growth, against 47 K for guessing, and by 267 K (50%; +255 K) in 8 of decomposition, or 126 K (24%; +37 K) with graphite, against 86 K. Temperatures outside 50 to 650 °C count as those ends, and without graphite 9 of the 15 precursors didn't decompose below 650 °C. Most of the processes that grew the metal burn the ligands of Ru, Rh or Ir, and none confirms the model's growth from a chloride, or of a silicide or an aluminide.", "Against the tabulated enthalpies of 26 whole reactions of 12 precursors (halides, carbonyls and RuO₄), for each molecule of precursor, the mean absolute error was 1.57 eV (47% of the mean size) in rev-vdW-DF2, 1.59 (47%) in r²SCAN+rVV10, 1.94 (57%) in optB88-vdW and 1.76 (52%) in RPBE. Every one was too far uphill in every method, so the methods' spread doesn't show this error. VASP repeated three of them in all but RPBE, and was a further 0.05 to 0.36 eV uphill (2% to 13% of the error). In rev-vdW-DF2, 93 differences between them of over 0.3 eV (5.1 on average) were 15% off, and 95% had the right sign. So rev-vdW-DF2 missed our pass mark (0.5 eV and 15%). For 3 that burn two precursors' ligands, the mean absolute error was 5.53 eV (8.9% of the mean size) in rev-vdW-DF2, 4.46 (7.1%) in r²SCAN+rVV10, 5.67 (9.1%) in optB88-vdW and 4.88 (7.8%) in RPBE. So rev-vdW-DF2 missed our pass mark (the same).", "Against 15 barriers of small molecules on Ru, Rh, Ir and NiAl, derived from measurements (three are those of functionals that match molecular beams, one of them RPBE), the mean absolute error was 0.41 eV (46% of the mean size) in rev-vdW-DF2, 0.50 (55%) in r²SCAN+rVV10, 0.35 (39%) in optB88-vdW and 0.16 (18%) in RPBE. On average rev-vdW-DF2 put the 7 from the gas 0.56 eV (77%) too low, the 5 splittings on the surface 0.29 eV (31%) too low and the 3 recombinations 0.28 eV (22%) too high. In rev-vdW-DF2, 29 differences between them of over 0.2 eV (0.87 on average) were 58% off, and 86% had the right sign. So rev-vdW-DF2 missed our pass mark (0.2 eV and 25%, with differences under 50% off and 85% right in sign). RPBE met it. Trends between faces are barely tested. No measured case had a halogen, a precursor or a large ligand, or was on Mo or a silicide.", "Against 9 binding energies of H, O and small molecules on Ru, Rh and Ir, derived from measurements, the mean absolute error was 0.33 eV (29% of the mean size) in rev-vdW-DF2, 0.49 (43%) in r²SCAN+rVV10, 0.33 (29%) in optB88-vdW and 0.29 (25%) in RPBE. In rev-vdW-DF2, all of them were too strong. RPBE's error is mostly that of NH₃ and two alkanes, which it binds too weakly or not at all. In rev-vdW-DF2, 7 differences between them of over 0.2 eV (0.61 on average) were 25% off, and 100% had the right sign. So rev-vdW-DF2 missed our pass mark (0.2 eV and 25%, with differences under 50% off and 85% right in sign). Trends between faces are barely tested. No measured case had a halogen, a precursor or a large ligand, or was on Mo or a compound."], "this_network": {"fragments": 53, "steps": {"with a saddle": 68, "with no saddle on their lowest proposed path": 2, "with an estimated top": 3, "dropped, since a fragment of theirs falls apart by itself": 1, "left out for want of a value": 1}, "layers": 10, "left_out": ["AlHI2* → AlI2* + H*"]}, "how_steps_are_given": "Each functional's list is the reaction energy and the barrier (electronic, in eV), and log10 of the rate constant per second at 200, 300 and 400 °C. All are for the bare face, and count from reactants that lie apart, so crowding changes them. A rate is the constant times each reactant's coverage, and a landing's is for one site at its dose's pressure. The bonds and the prefactor are rev-vdW-DF2's, and the prefactor goes with the electronic barrier at 300 °C. The lists of fastest steps rank only scissions, chosen transfers and desorption, and not additions or most other reverse steps, which may be faster.", "cycle": {"simulation": "rev-vdW-DF2's at 275 °C", "outcome": "self-limited growth", "its last cycle's balance for each Rh atom, to two figures, without traces but with side reactions, which an endless supply of gas can make huge": "Rh(CH2CHCH2)3(g) + 0.99 AlI3(g) + 1.6 H2(g) → RhAl(s) + 2.7 CH3CHCH2(g) + 0.46 C2H4(g) + 1.4 I2(g) + 0.089 HI(g)", "doubt": "For its gases to leave at 275 °C, the model's crowding has to weaken their binding: I2's by at least 2.2 eV. On a real face they may stay, or react in another way.", "route": "One closed route along that cycle's net flows, for one unit of RhAl. Others run beside it, so its net reaction needn't be the balance.", "net": {"reaction": "Rh(CH2CHCH2)3(g) + AlI3(g) + 3/2 H2(g) → RhAl(s) + 3 CH3CHCH2(g) + 3/2 I2(g)", "electronic energy, and free energy at 200, 300 and 400 °C with each gas at 1 bar, in eV": {"rev-vdW-DF2": [-1.34, -2.17, -2.38, -2.59], "r²SCAN+rVV10": [-1.31, -2.14, -2.36, -2.56], "optB88-vdW": [-1.22, -2.05, -2.27, -2.47], "RPBE": [-1.72, -2.55, -2.77, -2.97]}, "agreement": "The functionals agree on the sign at 300 °C, where they differ by up to 0.50 eV, or 20% of its mean size.", "by_other_methods": {"about": "Enthalpy at 298 K, partly from measurement. The gases and the solid's free atoms are in each method, in Gaussians, with rev-vdW-DF2's vibrations. The atoms condense by their elements' measured enthalpies of sublimation (CRC Handbook, 2000), and a compound forms from its elements in rev-vdW-DF2. It has no spin–orbit coupling, whose lowering of a heavy atom would put deposition further downhill. No rate or simulation uses it. Against the tabulated enthalpies of 12 reductions of gaseous halides and oxides by H₂, the mean absolute error was 0.46 eV (20% of the mean size) in ωB97M-V, 0.55 (23%) in ωB97M(2) and 0.35 (15%) in CCSD(T). So ωB97M-V missed our pass mark (0.5 eV and 15%). On the 26 reactions by which the slabs' methods were checked, the mean absolute error was 0.72 eV (21% of the mean size) in ωB97M-V, 0.85 (25%) in ωB97M(2) and 0.32 (9.4%) in CCSD(T). On the 3 that burn ligands, the mean absolute error was 1.68 eV (2.7% of the mean size) in ωB97M-V, 1.68 (2.7%) in ωB97M(2) and 0.32 (2.1%) in CCSD(T) (on the 1 that gave a value). No scored case had Rh or Ir.", "enthalpy_at_25_°C_eV": {"CCSD(T)": -0.94, "ωB97M-V": -1.6, "ωB97M(2)": -0.72}}}, "doses": [{"dose": "Rh(CH2CHCH2)3", "sum": "Rh(CH2CHCH2)3(g) → Rh(s) + 3 CH2CCH* + 3 H2(g)", "steps": [{"step": "Rh(CH2CHCH2)3(g) → Rh(CH2CHCH2)3*", "rev-vdW-DF2": [-0.8, 0.0, 3.7, 3.7, 3.7], "r²SCAN+rVV10": [-1.04, 0.0, 3.7, 3.7, 3.7], "optB88-vdW": [-0.82, 0.0, 3.7, 3.7, 3.7], "RPBE": [0.41, 0.41, -5.4, -4.5, -3.8]}, {"step": "Rh(CH2CHCH2)3* → Rh(CH2CHCH2)2(CH2CHCH)* + H*", "rev-vdW-DF2": [-1.66, 0.57, 8.0, 8.9, 9.5], "r²SCAN+rVV10": [-1.82, 0.59, 7.7, 8.6, 9.3], "optB88-vdW": [-1.44, 0.61, 7.6, 8.5, 9.2], "RPBE": [-0.46, 0.71, 6.4, 7.6, 8.4], "bonds_at_the_saddle": "C–H 1.62 Å", "log10_prefactor": 13.9}, {"step": "Rh(CH2CHCH2)2(CH2CHCH)* → Rh(CH2CHCH2)2* + CH2CHCH*", "rev-vdW-DF2": [-0.23, 0.5, 9.0, 9.9, 10.5], "r²SCAN+rVV10": [-0.38, 0.36, 10.5, 11.1, 11.6], "optB88-vdW": [-0.2, 0.48, 9.3, 10.1, 10.7], "RPBE": [-0.38, 0.4, 10.2, 10.9, 11.3], "bonds_at_the_saddle": "Rh–C 2.98 Å", "log10_prefactor": 14.3}, {"step": "Rh(CH2CHCH2)2* → Rh(CH2CHCH2)(CH2CHCH)* + H*", "rev-vdW-DF2": [-0.48, 0.44, 9.4, 10.1, 10.6], "r²SCAN+rVV10": [-0.5, 0.44, 9.3, 10.0, 10.5], "optB88-vdW": [-0.47, 0.46, 9.1, 9.8, 10.3], "RPBE": [-0.55, 0.36, 10.1, 10.7, 11.1], "bonds_at_the_saddle": "C–H 1.56 Å", "log10_prefactor": 13.9}, {"step": "Rh(CH2CHCH2)(CH2CHCH)* → Rh(CH2CHCH2)* + CH2CHCH*", "note": "Its lowest proposed path had no saddle. Any further barrier is the height of a pose on that path over the lowest one.", "rev-vdW-DF2": [1.11, 1.5, 3.5, 5.0], "r²SCAN+rVV10": [1.1, 1.12, 1.7, 3.7, 5.2], "optB88-vdW": [1.07, 1.11, 1.9, 3.8, 5.2], "RPBE": [0.91, 1.01, 2.9, 4.7, 6.0], "log10_prefactor": 13.6}, {"step": "Rh(CH2CHCH2)* → Rh(CH2CHCH)* + H*", "rev-vdW-DF2": [0.13, 0.71, 6.4, 7.5, 8.2], "r²SCAN+rVV10": [0.11, 0.67, 6.8, 7.8, 8.5], "optB88-vdW": [0.28, 0.87, 4.7, 6.1, 7.0], "RPBE": [0.54, 1.02, 3.1, 4.7, 5.8], "bonds_at_the_saddle": "C–H 1.68 Å", "log10_prefactor": 13.7}, {"step": "Rh(CH2CHCH)* → Rh* + CH2CHCH*", "rev-vdW-DF2": [0.7, 0.94, 3.5, 5.2, 6.5], "r²SCAN+rVV10": [0.66, 0.96, 3.3, 5.1, 6.3], "optB88-vdW": [0.64, 0.87, 4.3, 5.9, 7.0], "RPBE": [0.62, 0.9, 4.0, 5.6, 6.8], "bonds_at_the_saddle": "Rh–C 2.92 Å", "log10_prefactor": 13.5}, {"step": "CH2CHCH* → CH2CCH* + H*", "times": "3", "rev-vdW-DF2": [-0.43, 0.82, 5.6, 6.9, 7.9], "r²SCAN+rVV10": [-0.51, 0.85, 5.4, 6.7, 7.6], "optB88-vdW": [-0.33, 0.89, 4.9, 6.3, 7.3], "RPBE": [-0.35, 0.94, 4.4, 5.9, 7.0], "bonds_at_the_saddle": "C–H 1.49 Å", "log10_prefactor": 14.1}, {"step": "2 H* → H2*", "times": "3", "rev-vdW-DF2": [0.47, 0.48, 7.8, 8.9, 9.7], "r²SCAN+rVV10": [0.49, 0.49, 7.6, 8.8, 9.6], "optB88-vdW": [0.45, 0.48, 8.0, 9.1, 9.9], "RPBE": [0.43, 0.45, 8.3, 9.3, 10.0], "bonds_at_the_saddle": "H–H 1.18 Å", "log10_prefactor": 13.2}, {"step": "H2* → H2(g)", "times": "3", "rev-vdW-DF2": [0.52, 0.52, 9.4, 10.3, 10.9], "r²SCAN+rVV10": [0.71, 0.71, 7.3, 8.5, 9.4], "optB88-vdW": [0.41, 0.41, 10.5, 11.2, 11.6], "RPBE": [0.3, 0.3, 11.7, 12.1, 12.5], "log10_prefactor": 14.8}, {"step": "Rh* → Rh(s)", "reaction_energy_eV": {"rev-vdW-DF2": -1.04, "r²SCAN+rVV10": -1.07, "optB88-vdW": -0.93, "RPBE": -0.76}}]}, {"dose": "AlI3", "sum": "Rh(s) + AlI3(g) → RhAl(s) + 3/2 I2(g)", "steps": [{"step": "AlI3(g) → AlI3*", "rev-vdW-DF2": [-3.07, 0.0, 4.6, 4.6, 4.5], "r²SCAN+rVV10": [-3.33, 0.0, 4.4, 4.6, 4.5], "optB88-vdW": [-2.98, 0.0, 4.6, 4.6, 4.5], "RPBE": [-1.58, 0.0, 4.6, 4.6, 4.5]}, {"step": "AlI3* → AlI* + 2 I*, with no saddle by assumption", "note": "Many starts of AlI3* fell apart as they relaxed on the learned potential PET-MAD, so the simulation lets it split and rejoin with no saddle, beside any path that has one. DFT didn't test that.", "reaction_energy_eV": {"rev-vdW-DF2": -0.83, "r²SCAN+rVV10": -0.97, "optB88-vdW": -0.76, "RPBE": -1.03}}, {"step": "AlI* → Al* + I*", "rev-vdW-DF2": [0.01, 0.44, 7.6, 8.4, 9.0], "r²SCAN+rVV10": [0.03, 0.5, 7.0, 7.9, 8.5], "optB88-vdW": [0.09, 0.46, 7.3, 8.2, 8.8], "RPBE": [0.42, 0.71, 4.8, 6.1, 7.0], "bonds_at_the_saddle": "Al–I 2.74 Å", "log10_prefactor": 12.3}, {"step": "Rh(s) + Al* → RhAl(s)", "reaction_energy_eV": {"rev-vdW-DF2": -1.54, "r²SCAN+rVV10": -1.76, "optB88-vdW": -1.51, "RPBE": -1.76}}, {"step": "2 I* → I2(g)", "times": "3/2", "note": "No minimum was found for I2*, whose pieces stand for it.", "rev-vdW-DF2": [4.02, 4.02, -26.6, -19.3, -14.2], "r²SCAN+rVV10": [4.47, 4.47, -31.3, -23.2, -17.5], "optB88-vdW": [3.93, 3.93, -25.6, -18.5, -13.5], "RPBE": [3.08, 3.08, -16.5, -11.0, -7.1], "log10_prefactor": 16.1}]}, {"dose": "H2", "sum": "3 CH2CCH* + 9/2 H2(g) → 3 CH3CHCH2(g)", "steps": [{"step": "H2(g) → H2*", "times": "9/2", "rev-vdW-DF2": [-0.52, 0.0, 5.8, 5.7, 5.7], "r²SCAN+rVV10": [-0.71, 0.0, 5.8, 5.7, 5.7], "optB88-vdW": [-0.41, 0.0, 5.8, 5.7, 5.7], "RPBE": [-0.3, 0.0, 5.8, 5.7, 5.7]}, {"step": "H2* → 2 H*", "times": "9/2", "rev-vdW-DF2": [-0.47, 0.01, 13.0, 13.1, 13.1], "r²SCAN+rVV10": [-0.49, 0.0, 13.0, 13.1, 13.1], "optB88-vdW": [-0.45, 0.03, 13.0, 13.1, 13.1], "RPBE": [-0.43, 0.02, 13.0, 13.1, 13.1], "bonds_at_the_saddle": "H–H 1.18 Å", "log10_prefactor": 13.2}, {"step": "CH2CCH* + H* → CH2CHCH*", "times": "3", "rev-vdW-DF2": [0.43, 1.25, -0.3, 2.0, 3.7], "r²SCAN+rVV10": [0.51, 1.36, -1.5, 1.0, 2.8], "optB88-vdW": [0.33, 1.22, 0.0, 2.3, 3.9], "RPBE": [0.35, 1.29, -0.8, 1.6, 3.3], "bonds_at_the_saddle": "C–H 1.49 Å", "log10_prefactor": 13.0}, {"step": "CH2CHCH* + H* → CH2CHCH2*", "times": "3", "rev-vdW-DF2": [-0.54, 0.51, 7.3, 8.3, 9.0], "r²SCAN+rVV10": [-0.45, 0.56, 6.9, 7.9, 8.7], "optB88-vdW": [-0.61, 0.52, 7.3, 8.3, 9.0], "RPBE": [-0.67, 0.51, 7.3, 8.4, 9.1], "bonds_at_the_saddle": "C–H 1.65 Å", "log10_prefactor": 12.8}, {"step": "CH2CHCH2* + H* → CH3CHCH2*", "times": "3", "rev-vdW-DF2": [0.12, 0.78, 4.6, 6.1, 7.2], "r²SCAN+rVV10": [0.17, 0.81, 4.3, 5.9, 7.0], "optB88-vdW": [0.03, 0.81, 4.3, 5.9, 7.0], "RPBE": [-0.07, 0.76, 4.9, 6.3, 7.4], "bonds_at_the_saddle": "C–H 1.55 Å", "log10_prefactor": 13.0}, {"step": "CH3CHCH2* → CH3CHCH2(g)", "times": "3", "rev-vdW-DF2": [1.03, 1.03, 6.9, 8.6, 9.8], "r²SCAN+rVV10": [1.19, 1.19, 5.1, 7.2, 8.6], "optB88-vdW": [0.98, 0.98, 7.4, 9.0, 10.2], "RPBE": [0.2, 0.2, 13.0, 13.1, 13.1], "log10_prefactor": 17.7}]}]}, "competing_reactions": {"fastest_steps_of_each_reactant_and_ligand": {"Rh(CH2CHCH2)3*": [{"step": "Rh(CH2CHCH2)3* → Rh(CH2CHCH2)3(g)", "rev-vdW-DF2": [0.8, 0.8, 9.3, 10.7, 11.6], "r²SCAN+rVV10": [1.04, 1.04, 6.7, 8.6, 9.8], "optB88-vdW": [0.82, 0.82, 9.2, 10.6, 11.5], "RPBE": [-0.41, 0.0, 13.0, 13.1, 13.1], "log10_prefactor": 17.7}, {"step": "Rh(CH2CHCH2)3* → Rh(CH2CHCH2)2(CH2CHCH)* + H*", "values": "as above"}, {"step": "Rh(CH2CHCH2)3* → Rh(CH2CHCH2)2* + CH2CHCH2*", "note": "Its top isn't a converged saddle, but is held where a learned potential's was.", "rev-vdW-DF2": [-2.44, 0.78, 5.4, 6.7, 7.6], "r²SCAN+rVV10": [-2.65, 0.84, 4.7, 6.2, 7.2], "optB88-vdW": [-2.25, 0.78, 5.4, 6.7, 7.7], "RPBE": [-1.52, 0.87, 4.4, 5.9, 7.0], "log10_prefactor": 13.6}], "AlI3*": [{"step": "AlI3* → AlI* + 2 I*, with no saddle by assumption", "values": "as above"}, {"step": "AlI3* → AlI2* + I*", "note": "Its lowest proposed path had no saddle. Any further barrier is the height of a pose on that path over the lowest one.", "rev-vdW-DF2": [-0.28, 0.0, 12.3, 12.2, 12.2], "r²SCAN+rVV10": [-0.33, 0.0, 12.6, 12.5, 12.4], "optB88-vdW": [-0.25, 0.0, 12.5, 12.4, 12.3], "RPBE": [-0.51, 0.0, 13.0, 13.1, 13.1], "log10_prefactor": 12.2}, {"step": "AlI3* → AlI3(g)", "rev-vdW-DF2": [3.07, 3.07, -14.8, -9.3, -5.5], "r²SCAN+rVV10": [3.33, 3.33, -17.6, -11.6, -7.5], "optB88-vdW": [2.98, 2.98, -13.9, -8.6, -4.9], "RPBE": [1.58, 1.58, 1.0, 3.7, 5.6], "log10_prefactor": 17.6}], "H2*": [{"step": "H2* → 2 H*", "values": "as above"}, {"step": "H2* → H2(g)", "values": "as above"}], "CH2CHCH2*": [{"step": "CH2CHCH2* → CH2CHCH* + H*", "rev-vdW-DF2": [0.54, 1.05, 3.1, 4.8, 6.0], "r²SCAN+rVV10": [0.45, 1.0, 3.7, 5.3, 6.4], "optB88-vdW": [0.61, 1.13, 2.3, 4.1, 5.4], "RPBE": [0.67, 1.18, 1.8, 3.7, 5.1], "bonds_at_the_saddle": "C–H 1.65 Å", "log10_prefactor": 14.1}]}, "the_precursor_alone": {"about": "One dose and purge of the precursor on the clean face at 400 °C, in rev-vdW-DF2's simulation.", "gases_given_off_less_taken_up_per_nm2": {"H2(g)": 6.4, "Rh(CH2CHCH2)3(g)": -0.98, "C2H2(g)": 0.15}, "left_on_each_nm2": {"C2*": 3.5, "CH2CCH*": 0.52, "Rh*": 0.42}, "one_of_its_routes": "Rh(CH2CHCH2)3(g) → Rh(s) + 3 CH2CCH* + 3 H2(g)", "steps": [{"step": "Rh(CH2CHCH2)3(g) → Rh(CH2CHCH2)3*", "values": "as above"}, {"step": "Rh(CH2CHCH2)3* → Rh(CH2CHCH2)2(CH2CHCH)* + H*", "values": "as above"}, {"step": "Rh(CH2CHCH2)2(CH2CHCH)* → Rh(CH2CHCH2)2* + CH2CHCH*", "values": "as above"}, {"step": "Rh(CH2CHCH2)2* → Rh(CH2CHCH2)(CH2CHCH)* + H*", "values": "as above"}, {"step": "Rh(CH2CHCH2)(CH2CHCH)* → Rh(CH2CHCH2)* + CH2CHCH*", "values": "as above"}, {"step": "Rh(CH2CHCH2)* → Rh(CH2CHCH)* + H*", "values": "as above"}, {"step": "Rh(CH2CHCH)* → Rh* + CH2CHCH*", "values": "as above"}, {"step": "CH2CHCH* → CH2CCH* + H*", "times": "3", "values": "as above"}, {"step": "2 H* → H2*", "times": "3", "values": "as above"}, {"step": "H2* → H2(g)", "times": "3", "values": "as above"}, {"step": "Rh* → Rh(s)", "values": "as above"}]}, "by_thermodynamics": {"about": "Each reactant's most favourable overall reaction by itself or with the film, whatever its rate, among the calculated solids and this network's gases, by rev-vdW-DF2's free energy at 300 °C.", "Rh(CH2CHCH2)3": {"reaction": "Rh(CH2CHCH2)3(g) → Rh(s) + 21/4 C(s) + 15/4 CH4(g)", "electronic energy, and free energy at 200, 300 and 400 °C with each gas at 1 bar, in eV": {"rev-vdW-DF2": [-5.27, -6.95, -7.27, -7.58], "r²SCAN+rVV10": [-5.4, -7.09, -7.41, -7.71], "optB88-vdW": [-5.31, -6.99, -7.31, -7.62], "RPBE": [-4.77, -6.46, -6.78, -7.08]}, "agreement": "The functionals agree on the sign at 300 °C, where they differ by up to 0.63 eV, or 9% of its mean size."}, "AlI3": "none", "H2": "none"}, "decomposition_in_the_gas": {"method": "Single points in Gaussian bases in our DFT code, on PBE0-D3(BJ) structures, for the single steps that a search with the learned potential OrbMol-v2 found likeliest. Saddles have transition-state theory's rates, and bonds that break without one a ceiling, from rejoining at every collision. The rates are for 10 Pa of the vapour in 100 Pa of N2, and are forward ones alone, so less is lost where the products rejoin. Surfaces, chains and routes of several steps aren't counted, and can be far faster. Against 5 measured rates of silanes' and aluminium alkyls' eliminations at high pressure, the rates were off by a mean factor of 18.1 in ωB97M-V, 19.8 in PBE0-D3(BJ) and 86.0 in r²SCAN-D4. As free-energy barriers, in ωB97M-V, 8 differences between them of over 0.2 eV (0.68 on average) were 29% off, and 100% had the right sign. So ωB97M-V missed our pass mark (tenfold, with differences under 50% off and 85% right in sign). No transition metal's rate was checked, nor the slowing at low pressure. These rates aren't in the simulation.", "Rh(CH2CHCH2)3": {"fastest_at_400_°C": "Rh(CH2CHCH2)3 → Rh(CH2CHCH2)2 + CH2CHCH2", "doubts": ["Some of these results are doubtful; see the notes after them."], "log10 of a ceiling on the calculated channels' forward rate per second at 200, 300 and 400 °C": {"ωB97M-V": [-1.8, 1.6, 3.9], "PBE0-D3(BJ)": [-2.3, 1.6, 4.2], "r²SCAN-D4": [-3.0, 1.0, 3.7], "ωB97M(2)": [-7.4, -2.7, 0.6], "CCSD(T)": [-5.3, -1.0, 2.1]}, "notes_on_the_results": {"doubts": ["The total lacks Rh(CH2CHCH2)3 → RhH(CH2CHCH2)2 + CH2CCH2, which has no rate but may be faster.", "ωB97M-V's energy of Rh(CH2CHCH2)3 → Rh(CH2CHCH2)2 + CH2CHCH2 is 34 kJ/mol below CCSD(T)'s 261 (both electronic), so the main value is unsure.", "The energy of Rh(CH2CHCH2)3 → Rh(CH2CHCH2)2 + CH2CHCH2 by ωB97M(2) lies 51 kJ/mol outside the other functionals' 221 to 227 (all electronic). Either side may be wrong."]}}, "AlI3": {"fastest_at_400_°C": "AlI3 → AlI2 + I", "log10 of a ceiling on the calculated channels' forward rate per second at 200, 300 and 400 °C": {"ωB97M-V": [-21.0, -15.3, -11.3], "PBE0-D3(BJ)": [-20.9, -15.2, -11.2], "r²SCAN-D4": [-20.4, -14.8, -10.9], "ωB97M(2)": [-22.0, -16.1, -12.0], "CCSD(T)": [-21.9, -16.1, -12.0]}, "notes_on_the_results": {"doubts": ["The splitting of Al2I6 isn't counted as decomposition. In ωB97M-V, 14.1% of the formula units in 10 Pa are single AlI3 at 100 °C, and 100% at 400 °C. The total lacks their reactions with each other, and the oligomers' own channels."]}}, "H2": {"fastest_at_400_°C": "H2 → 2 H", "log10 of a ceiling on the calculated channels' forward rate per second at 200, 300 and 400 °C": {"ωB97M-V": [-39.8, -31.6, -25.8], "PBE0-D3(BJ)": [-38.0, -30.1, -24.5], "r²SCAN-D4": [-39.4, -31.3, -25.6], "ωB97M(2)": [-39.8, -31.6, -25.8], "CCSD(T)": [-40.2, -31.9, -26.1]}}}}, "simulated_growth": {"about": "Simulated every 25 °C. Growth is the metal's atoms a nm² in the last cycle, and counts from 0.15. It's unlimited, as in chemical vapour deposition, if it's over 30 or if a dose of the precursor by itself still deposits over a quarter as much after 200 to 1,900 s of it, on the shared steps, which lack any traps or routes that this cycle's add. That deposit may then still be changing, by tenfold or more. What one reactant deposits otherwise is named at about that share, and etching is a net loss of the metal. Such rates assume an endless supply of gas. Self-limited growth needn't be saturated, since the cycle may clear the residues that stop a reactant by itself. A window is where growth is self-limited, the metal's share of the deposit is within 9 at.% of the film's, the precursor doesn't go on depositing with its residues, and no foreign solid is named. One is named only if it's favoured at the end of every dose (in unlimited growth, of the precursor's), among the elements and the incomplete set of compounds, nearly all binary, that were calculated. The face also has to hold over one atom a nm² of each of its foreign elements, even if only in whole ligands, so a solid may be favoured within a window too. Of several, the one that gains most for each of its atoms is named, though another may be more stable. All four functionals put every checked deposition from a halide, a carbonyl or RuO4 too far uphill, by about half of its enthalpy's mean size, so a lack of growth, or etching, may be false even where they agree.", "doubt": "The precursor's carbon has no sink in the model's main runs, so any that stays shuts the face, and limits the growth by assumption. A lack of deposition by the precursor alone, or a window's upper end, is therefore no sign that it's stable. In the other limit, if its carbon can also become graphite with no barrier, which may be too easy, the precursor alone first goes on depositing at 325 °C in rev-vdW-DF2. Only bare C atoms and chains become graphite, so any other fragments can jam the face, and delay that by over 100 K. Whether rev-vdW-DF2 has a window rests on which adsorbates are assumed to crowd each other.", "rev-vdW-DF2": {"outcomes": {"50 to 100 °C": "no growth of RhAl", "125 to 650 °C": "self-limited growth"}, "°C": [100, 150, 200, 250, 300, 350, 400], "Rh in a cycle": [0.044, 1.2, 1.6, 1.3, 1.2, 1.1, 0.98], "Al in a cycle": [0.044, 1.1, 1.4, 1.3, 1.2, 1.1, 0.98], "Rh from the precursor alone, with no sink for its carbon": [0, 0, 0, 0, 0, 0, 0], "Rh from the precursor alone, if its residues can form solids, and its carbon graphite, with no barrier": [0, 0, 0, 0, 0.087, 2.4, 26], "earlier_cycles_that_did_grow_where_the_last_doesn't,_if_ten_or_more": {"100 °C": 11}, "C left in broken ligands by its first dose": [7.3, 7.8, 9.5, 11, 11, 9.7, 8.5], "at_100_°C_where_the_cycles_give_no_growth": {"left_on_each_nm2": {"I*": 5.9, "CH2CCH*": 2.5, "Rh(CH2CHCH2)(CH2CHCH)*": 0.73, "H*": 0.074}, "most_limiting_step": "None was confirmed. Making Rh(CH2CHCH2)2* → Rh(CH2CHCH2)* + CH2CHCH2* ten times faster both ways raises the growth a few cycles later from 0.044 to 0.17, the most of 13 tried that pile up no residue, but that gain fades. Over the last 20 of 200 more cycles the mean growth is 0.062 with that haste, and 0.043 without. No other step was followed so long."}}, "r²SCAN+rVV10": {"outcomes": {"50 to 75 °C": "no growth of RhAl", "100 to 175 °C": "self-limited growth, off the film's composition", "200 to 650 °C": "self-limited growth"}, "°C": [100, 150, 200, 250, 300, 350, 400], "Rh in a cycle": [0.16, 0.81, 2.0, 1.8, 1.5, 1.4, 1.3], "Al in a cycle": [0, 0.1, 1.6, 1.6, 1.5, 1.4, 1.3], "Rh from the precursor alone, with no sink for its carbon": [0, 0, 0, 0, 0, 0, 0], "Rh from the precursor alone, if its residues can form solids, and its carbon graphite, with no barrier": [0, 0, 0, 0, 0, 0, 1.3], "still_changing_in_the_last_cycle": "100 to 125 °C", "C left in broken ligands by its first dose": [7.3, 7.4, 7.6, 8.2, 10, 12, 11], "at_75_°C_where_the_cycles_give_no_growth": {"left_on_each_nm2": {"I*": 5.0, "H*": 4.7, "Rh(CH2CHCH2)(CH2CHCH)*": 2.1, "CH2CCH*": 0.35}, "most_limiting_step": "Rh(CH2CHCH2)2* → Rh(CH2CHCH2)* + CH2CHCH2*, in the dose and purge of H2. Its barrier on the bare face is 0.77 eV. Made ten times faster both ways, it raises the growth a few cycles later from 0.015 to 0.053, the most of 12 tried that pile up no residue. Over the last 20 of 200 more cycles the mean growth is 0.051 with that haste, and 0.015 without."}}, "optB88-vdW": {"outcomes": {"50 to 75 °C": "no growth of RhAl, with solid RhI3 favoured", "100 °C": "no growth of RhAl", "125 to 150 °C": "self-limited growth", "175 °C": "self-limited growth, with solid C favoured", "200 to 650 °C": "self-limited growth"}, "°C": [100, 150, 200, 250, 300, 350, 400], "Rh in a cycle": [0.051, 0.91, 1.5, 1.2, 1.1, 0.98, 0.92], "Al in a cycle": [0.03, 0.83, 1.4, 1.2, 1.1, 0.98, 0.92], "Rh from the precursor alone, with no sink for its carbon": [0, 0, 0, 0, 0, 0, 0], "Rh from the precursor alone, if its residues can form solids, and its carbon graphite, with no barrier": [0, 0, 0, 0, 0.39, 9.0, 45], "still_changing_in_the_last_cycle": "50 to 75 °C", "earlier_cycles_that_did_grow_where_the_last_doesn't,_if_ten_or_more": {"75 °C": 22, "100 °C": 10}, "C left in broken ligands by its first dose": [6.6, 8.2, 9.3, 11, 9.4, 8.7, 8.1], "at_100_°C_where_the_cycles_give_no_growth": {"left_on_each_nm2": {"I*": 5.9, "CH2CCH*": 3.5}, "most_limiting_step": "None was found within a few cycles, but making H2* → H2(g) ten times faster both ways helps later. Over the last 20 of 200 more cycles the mean growth is 0.08 with that haste, and 0.051 without. No other step was followed so long."}}, "RPBE": {"outcomes": {"50 to 650 °C": "no growth of RhAl"}, "°C": [100, 150, 200, 250, 300, 350, 400], "Rh in a cycle": [0, 0, 0, 0, 0, 0, 0], "Al in a cycle": [0, 0, 0, 0, 0, 0, 0], "Rh from the precursor alone, with no sink for its carbon": [0, 0, 0, 0, 0, 0, 0], "Rh from the precursor alone, if its residues can form solids, and its carbon graphite, with no barrier": [0, 0, 0, 0, 0, 0, 0], "C left in broken ligands by its first dose": [0, 0, 0, 0, 0, 0, 0], "at_400_°C_where_the_cycles_give_no_growth": {"left_on_each_nm2": {"I*": 2.5, "AlI*": 1.0}, "most_limiting_step": "Rh(CH2CHCH2)3* → Rh(CH2CHCH2)2(CH2CHCH)* + H*, in the dose and purge of Rh(CH2CHCH2)3. Its barrier on the bare face is 0.71 eV. Made ten times faster both ways, it raises the growth a few cycles later from 7.5e-08 to 7.2e-07, the most of 34 tried that pile up no residue. Over the last 20 of 200 more cycles the mean growth is 7.2e-07 with that haste, and 7.5e-08 without."}}, "rev-vdW-DF2, if every adsorbate crowds every other": {"50 to 400 °C": "no growth of RhAl", "425 to 650 °C": "self-limited growth"}, "rev-vdW-DF2, if a metal atom can join or leave the film with one halogen, as at a kink": {"50 to 100 °C": "no growth of RhAl", "125 to 650 °C": "self-limited growth"}}, "one_simulated_cycle": {"about": "Cycle 16 of rev-vdW-DF2's simulation at 275 °C, on each nm². Only the largest amounts are given.", "doses": [{"dose": "Rh(CH2CHCH2)3", "gases_given_off_less_taken_up": {"H2(g)": 4.1, "Rh(CH2CHCH2)3(g)": -1.2, "CH3CHCH2(g)": 0.053}, "left_after_its_purge": {"CH2CCH*": 3.3, "I*": 1.8, "RhI3*": 1.4, "C2*": 0.49, "Rh*": 0.17}, "change_in_solids": {"Rh(s)": 0.81}}, {"dose": "AlI3", "gases_given_off_less_taken_up": {"I2(g)": 1.8, "AlI3(g)": -1.2, "H2(g)": 0.064}, "left_after_its_purge": {"CH2CCH*": 3.2, "I*": 2.8, "RhI3*": 1.1, "C2*": 0.56}, "change_in_solids": {"RhAl(s)": 1.2, "Rh(s)": -0.81}}, {"dose": "H2", "gases_given_off_less_taken_up": {"H2(g)": -6.0, "CH3CHCH2(g)": 3.2, "C2H4(g)": 0.56, "HI(g)": 0.11, "I2(g)": 0.025}, "left_after_its_purge": {"I*": 2.7, "RhI3*": 1.1}, "change_in_solids": {}}]}, "simulated_window_up_to_400_°C": {"rev-vdW-DF2": "125 to 400 °C", "r²SCAN+rVV10": "200 to 400 °C", "optB88-vdW": "125 to 150 and 200 to 400 °C", "RPBE": "none", "agreement": "The functionals disagree on whether there is one.", "rev-vdW-DF2, if every adsorbate crowds every other": "none", "rev-vdW-DF2, if the steps whose tops weren't found have no barrier": "125 to 400 °C", "rev-vdW-DF2, if a metal atom can join or leave the film with one halogen, as at a kink": "125 to 400 °C", "what the precursor's own deposition leaves of each window if its carbon can also become graphite with no barrier": {"rev-vdW-DF2": "125 to 300 °C", "r²SCAN+rVV10": "200 to 375 °C", "optB88-vdW": "125 to 150 and 200 to 275 °C"}, "caveat": "Within rev-vdW-DF2's window, a long dose of the precursor by itself favours solid C. It might go on decomposing on that solid, which the model can't show, so a real window may end far lower.", "solids_within_a_cycle": "At 275 °C rev-vdW-DF2 favours solid C after Rh(CH2CHCH2)3, by 1.24 eV an atom; and C after AlI3, by 1.25 eV an atom. The model keeps such atoms on top, for another dose to remove, so a real film may be less pure, or that solid.", "self-limited growth, without the window's other conditions": {"rev-vdW-DF2": "125 to 400 °C", "r²SCAN+rVV10": "100 to 400 °C", "optB88-vdW": "125 to 400 °C", "RPBE": "none"}}}